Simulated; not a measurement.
{"formula": "CaAs2O6", "space_group": "P-31m", "property": "elastic stiffness", "method": {"name": "r²SCAN, from the stresses under strains of about 1% with the atoms relaxed, at 0 K", "program": "dft", "known_error": "In our tests of r²SCAN on semiconductors and insulators without moments, the bulk modulus was typically 6% from the measured one (167 crystals), and the shear modulus 4%, mostly too high (57)."}, "notes": ["The constants are the independent ones, in Voigt's notation, with x along a and y in the plane of a and b.", "The first three moduli are a polycrystal's, as Hill's means of Reuss's and Voigt's bounds, and they give the sound speeds and the Debye temperature. The hydrostatic bulk modulus is a single crystal's, in the limit of zero pressure. The minimum conductivity is Cahill's estimate of what vibrations alone would carry in the same solid fully disordered, at high temperature, and isn't the crystal's.", "An elastically stable crystal can still have unstable vibrations.", "The remaining notes are on the crystal's structure and ground state.", "The gap in r²SCAN is typically 20 to 30% too narrow, by our tests."], "values": {"bulk_modulus_GPa": 133, "shear_modulus_GPa": 72.7, "young_modulus_GPa": 185, "poisson_ratio": 0.27, "elastically_stable": true, "elastic_constants_GPa": {"C11": 328, "C12": 126, "C13": 59.4, "C33": 158, "C44": 53.7, "C15": 22.0}, "density_g_per_cm3": 4.59, "hydrostatic_bulk_modulus_GPa": 121, "bulk_modulus_bounds_GPa": [121, 145], "shear_modulus_bounds_GPa": [65.8, 79.7], "universal_anisotropy_index": 1.3, "bulk_over_shear_modulus": 1.83, "young_moduli_along_x_y_z_GPa": [254, 254, 142], "linear_compressibilities_along_x_y_z_per_TPa": [1.52, 1.52, 5.19], "longitudinal_sound_speed_km_per_s": 7.08, "transverse_sound_speed_km_per_s": 3.98, "mean_sound_speed_km_per_s": 4.43, "debye_temperature_K": 584, "minimum_lattice_thermal_conductivity_W_per_m_K": 1.6}, "structure": {"cell": {"a": 4.841, "c": 5.097}, "sites": [["Ca", "1a", 0, 0, 0], ["As", "2d", "1/3", "2/3", 0.5], ["O", "6k", 0.3769, 0, 0.2981]], "relaxed_in": "r²SCAN", "starting_structure": "a calculated one from the Materials Project"}, "ground_state": {"method": "r²SCAN", "program": "dft", "energy_above_hull_meV_per_atom": 0, "magnetic_order": "none"}, "run_times": {"this_property": ["r²SCAN relaxation in a fixed cell for the elastic constants, 4 runs (9 atoms, 6×6×6 k-mesh): from 11 s (4 steps) to 20 s (6 steps) on 16 vCPUs (AMD EPYC), summing to 64 s.", "r²SCAN relaxation in a fixed cell for the elastic constants (9 atoms, 6×6×6 k-mesh, 1 step): 12 s on 4 vCPUs (Intel Xeon).", "Together these used 18 vCPU-minutes."]}}